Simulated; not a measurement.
{"step": "CH3CHCH2* → CH2CHCH2* + H*", "covered_by": "Si*, 25 in the cell, or 15.8 a nm²", "face": "PtSi(011)", "about": "Part of a network of reactions for the thermal atomic layer deposition of PtSi on itself. The slab was cut from the crystal at rev-vdW-DF2's lattice (a = 5.657, b = 3.626, c = 5.967 Å), and is 8.2 Å thick, with its lowest 50% of atoms held and Si outermost. In rev-vdW-DF2 it had the lowest surface energy of 37 endings of 9 low-index faces that aren't polar, each in its smallest cell, at chemical potentials midway between those of the film's equilibria with its two neighbouring solids. In rev-vdW-DF2's tests of this slab with Cl, CO and an adatom, a finer k-mesh than the energies' moved an energy of adsorption by up to 0.02 eV (1.4%), and more held layers by 0.11 eV (9.7%), where the percentages are of those energies' mean size.", "method": "Plane-wave PAW DFT in our DFT code. rev-vdW-DF2 made the structures and vibrations, from starts that learned potentials proposed, and r²SCAN+rVV10, optB88-vdW and RPBE are single points on those structures. optB88-vdW is close kin to rev-vdW-DF2, so their agreement shows little. RPBE has no dispersion, so it binds large fragments too weakly, to the slab and to each other. A star marks what is adsorbed. Energies are electronic, with no zero-point energy unless they say so. PET-MAD ran with D3 dispersion. The slab is Pt48Si48, with its lowest 48 atoms held, in a cell of 1.58 nm² by 27.5 Å, with a dipole correction. Its k-mesh is 2×2 shifted for structures and 2×2 shifted for energies, which are extrapolated from a Gaussian smearing of 0.2 eV. Each energy had a search for lower electronic states. rev-vdW-DF2's also tested for a magnet, and the other methods have spin only where it found one. In a bond or a structure the slab's atoms are marked (s) and the layer's (l), and z is from the slab's highest atom under the layer alone. Atoms count as bonded within 1.22 times the sum of their covalent radii plus 0.1 Å, and hollows of different stacking aren't told apart. Wavenumbers are with the slab held still, so by the reduced mass the stretch of a bond to one of its atoms is too low, by up to about half where that atom is much the lighter. The layer is held still too, so the stretch of a heavy atom's bond to one of its light atoms can be several times too low. The layer serves as the surface. Its atoms stay near their places in the lowest arrangement found in which all touch the slab, and none of the slab's moves by over about 1.8 Å. Each energy is taken against that layer alone. Whatever the equation names is added to the whole layer. Whether such a layer would form, or last at a process's temperature, isn't tested here. Each reactant and product is at its lowest found, in a cell of its own with the whole layer.", "the_layer_alone_in_rev-vdW-DF2": {"copies_by_their_bonds": {"Si to 1 Pt and 1 Si": 13, "Si to 1 Si": 7, "Si to 1 Pt and 2 Si": 2, "Si to 2 Pt and 1 Si": 2, "no bond to the slab": 1}, "contacts_of_bonding_length_between_copies": {"Si–Si": 39}, "it_rebuilds_the_face": "It moves atoms of the slab by up to about 0.8 Å."}, "search": "The learned potential PET-MAD began 18 scans and 40 guesses with the bonds half made, and refined the lowest. DFT tried 3 of its lowest paths, and a lower one may exist. Moves between sites are taken to be faster than the step.", "known_errors": ["Against 15 barriers of small molecules on Ru, Rh, Ir and NiAl, derived from measurements (three are those of functionals that match molecular beams, one of them RPBE), the mean absolute error was 0.41 eV (46% of the mean size) in rev-vdW-DF2, 0.50 (55%) in r²SCAN+rVV10, 0.35 (39%) in optB88-vdW and 0.16 (18%) in RPBE. On average rev-vdW-DF2 put the 7 from the gas 0.56 eV (77%) too low, the 5 splittings on the surface 0.29 eV (31%) too low and the 3 recombinations 0.28 eV (22%) too high. In rev-vdW-DF2, 29 differences between them of over 0.2 eV (0.87 on average) were 58% off, and 86% had the right sign. So rev-vdW-DF2 missed our pass mark (0.2 eV and 25%, with differences under 50% off and 85% right in sign). RPBE met it. Trends between faces are barely tested. No measured case had a halogen, a precursor or a large ligand, or was on Mo or a silicide.", "That check is of clean faces. Among spectators only two values were checked, water's binding among O on Ru and CO's barrier to burning among O on Rh (with 0.44 of a layer, against the measured 0.5), and the mean absolute error was 0.18 eV (20% of the mean size) in rev-vdW-DF2, 0.33 (37%) in r²SCAN+rVV10, 0.18 (21%) in optB88-vdW and 0.27 (30%) in RPBE. These are too few for a pass.", "A lower arrangement may exist. A fragment that is no step's reactant has seldom had such a start.", "Of 161 random states and tops on covered faces, a search twice as long from another seed found one lower by over 0.1 eV for 29 (18%), by 1.12 eV at most, and only a higher one for 25. It found one for 1 of the 2 that had none.", "In 14 random cases with no spin in the narrower cells, VASP's r²SCAN+rVV10 gave the saddles' heights over their two ends within 0.008 eV of this program's on average (1.0% of their mean size), and 0.04 eV at worst."], "outcome": "The top is a saddle that was converged on DFT's forces, with a negative curvature along its mode. DFT relaxations from its two sides gave the structures before and after it. Those could stop at 0.05 eV/Å, so either may be a shelf and no true minimum.", "top_above_the_reactants_eV": {"covered": {"rev-vdW-DF2": 1.93, "r²SCAN+rVV10": 2.12, "optB88-vdW": 1.93, "RPBE": 1.81, "range": "0.31 eV, 16% of their mean size (0.19 eV without RPBE)"}}, "top_above_the_free_molecule_eV": {"covered": {"rev-vdW-DF2": 0.11, "r²SCAN+rVV10": 0.09, "optB88-vdW": -0.03, "RPBE": 0.81, "range": "0.84 eV, 323% of their mean size (0.14 eV without RPBE)", "signs": "too near zero to tell"}}, "top_above_the_products_eV": {"covered": {"rev-vdW-DF2": 1.84, "r²SCAN+rVV10": 1.91, "optB88-vdW": 1.85, "RPBE": 1.43, "range": "0.48 eV, 27% of their mean size (0.07 eV without RPBE)"}}, "reaction_energy_eV": {"covered": {"rev-vdW-DF2": 0.09, "r²SCAN+rVV10": 0.21, "optB88-vdW": 0.08, "RPBE": 0.38, "range": "0.30 eV, 158% of their mean size (0.13 eV without RPBE)", "signs": "agree"}, "clean": {"rev-vdW-DF2": -0.04, "r²SCAN+rVV10": -0.19, "optB88-vdW": 0.03, "RPBE": 0.14}}, "rates": {"about": "By transition-state theory, at kT/h over the highest in free energy of the top and the two sides, with no tunnelling, diffusion or count of equivalent paths. Where two fragments meet, a constant is per site, and is to be multiplied by both coverages. The adsorbate's atoms vibrate harmonically on a rigid slab, with imaginary modes and those under 50 cm⁻¹ raised to that, which understates the entropy of what is loosely bound. They leave out the layer's own vibrations and the entropy of its arrangements.", "°C": [200, 300, 400], "forward": {"rev-vdW-DF2_zero_point_change_to_the_top_eV": -0.19, "rev-vdW-DF2_prefactor_over_the_top_at_300_°C_per_s": "1.8e+13", "log10_rate_constant_per_s": {"rev-vdW-DF2": [-5.4, -2.0, 0.3], "r²SCAN+rVV10": [-7.4, -3.7, -1.1], "optB88-vdW": [-5.4, -2.1, 0.3], "RPBE": [-4.1, -1.0, 1.2], "range": [3.3, 2.7, 2.3], "range_without_RPBE": [2.0, 1.7, 1.4]}}, "backward": {"rev-vdW-DF2_zero_point_change_to_the_top_eV": -0.09, "rev-vdW-DF2_prefactor_over_the_top_at_300_°C_per_s": "1.2e+14", "log10_rate_constant_per_s": {"rev-vdW-DF2": [-4.6, -1.2, 1.1], "r²SCAN+rVV10": [-5.4, -1.9, 0.6], "optB88-vdW": [-4.8, -1.4, 1.0], "RPBE": [-0.3, 2.3, 4.2], "range": [5.1, 4.2, 3.6], "range_without_RPBE": [0.8, 0.7, 0.5]}}, "from_the_gas": {"about": "Of an ideal gas that is trapped at every collision, and then either leaves or takes this step, on 15 sites a nm².", "collisions_per_site_and_s_at_10_Pa": [12000.0, 11000.0, 10000.0], "log10_chance_per_collision": {"rev-vdW-DF2": [-4.9, -4.8, -4.7], "r²SCAN+rVV10": [-4.6, -4.6, -4.5], "optB88-vdW": [-3.4, -3.5, -3.6], "RPBE": [-12.3, -10.9, -9.9], "range": [8.9, 7.4, 6.3], "range_without_RPBE": [1.5, 1.3, 1.1]}}}, "in_rev-vdW-DF2": {"apart": {"CH3CHCH2*": "C to 1 Si (×2)", "CH2CHCH2*": "C to 1 Si (×3)", "H*": "H to 1 Si"}, "along_the_path": {"before": {"eV_against_the_top_on_the_structures_mesh": -1.41, "parting_C6–H9_Å": 1.1, "bonded": "C to 1 Si (×2)"}, "top": {"eV_against_the_top_on_the_structures_mesh": 0.0, "parting_C6–H9_Å": 1.35, "bonded": "C to 1 Si; H to 1 Si"}, "after": {"eV_against_the_top_on_the_structures_mesh": -0.87, "parting_C6–H9_Å": 3.05, "bonded": "C to 1 Si; H to 1 Si"}}, "at_the_top": {"bonds_to_the_slab_Å": {"C1–Si(l)": [1.96], "H9–Si(l)": [1.79]}, "own_bonds_Å": {"C1–H2": 1.1, "C1–H3": 1.1, "C1–C4": 1.47, "C4–H5": 1.09, "C4–C6": 1.4, "C6–H7": 1.1, "C6–H8": 1.1, "C6–H9": 1.35}, "bader_charge_e": -0.58, "bader_charges_e": {"C1": -0.58, "H2": 0.04, "H3": 0.03, "C4": -0.03, "H5": 0.03, "C6": -0.06, "H7": 0.04, "H8": 0.03, "H9": -0.06}, "work_function_eV": {"the_layer_alone": 4.58, "with_it": 4.11}, "wavenumbers_cm-1": "785i 59 125 157 224 329 371 489 554 705 778 888 920 1012 1065 1141 1206 1216 1330 1369 1408 1507 2911 2974 2989 3042 3072", "structure_Å": "C1 0.00 0.00 4.44; H2 0.93 0.34 4.92; H3 -0.17 -1.06 4.69; C4 -1.12 0.86 4.83; H5 -0.93 1.94 4.85; C6 -2.40 0.41 5.21; H7 -2.96 1.07 5.88; H8 -2.51 -0.65 5.44; H9 -3.31 0.52 4.22; Si(l) 0.51 0.01 2.55; Si(l) -4.07 0.74 2.61"}}, "notes": ["On the clean face's lowest proposed path DFT found no saddle, as it only falls towards the products, so there is no top to compare."], "doubts": ["Some of these results are doubtful; see the notes after them."], "notes_on_the_results": {"doubts": ["CH3CHCH2* moves an atom of the slab or the layer by 1.31 Å, so it doesn't simply lie on the face as that was cut.", "CH2CHCH2* moves an atom of the slab or the layer by 0.94 Å, so it doesn't simply lie on the face as that was cut.", "H* moves distant atoms of the slab or the layer by up to 0.87 Å, so its energy may include a change of the face itself.", "In rev-vdW-DF2 1 of 5 starts of H* didn't stay as they were. The lowest of those moved an atom of the surface by 1.7 Å, 0.22 eV below the given state, which may be short-lived.", "The top moves an atom of the slab or the layer by 1.44 Å, so it doesn't simply lie on the face as that was cut."]}, "run_times": ["a search for a fragment's layers with the learned potential PET-MAD (124 atoms): 2,722 s on 16 vCPUs (AMD EPYC).", "anneals by molecular dynamics, and relaxations with a learned potential, and not DFT (121 atoms): 119 s on one shared H100.", "relaxations with a learned potential, and not DFT (121 atoms): 1 s on one shared H100.", "rev-vdW-DF2 relaxation of a slab in our DFT code, 5 runs (121 atoms): 138 to 366 s each on 16 vCPUs (AMD EPYC).", "rev-vdW-DF2 single point on a slab in our DFT code, with a search for lower electronic states, 4 runs (121 to 130 atoms): 43 to 1,131 s each on 16 vCPUs (AMD EPYC, Intel Xeon).", "a search for a fragment's poses with the learned potential PET-MAD (130 atoms): 803 s on 16 vCPUs (AMD EPYC).", "a search for a step's saddles with the learned potential PET-MAD (130 atoms): 2,246 s on 16 vCPUs (AMD EPYC).", "rev-vdW-DF2 search for a saddle and its ends in our DFT code, with the learned potential PET-MAD choosing the steps (130 atoms): 3,767 s on 16 vCPUs (Intel Xeon).", "r²SCAN+rVV10 single point on a slab in our DFT code, with a search for lower electronic states, 2 runs (121 to 130 atoms): 351 to 398 s each on 16 vCPUs (Intel Xeon).", "optB88-vdW single point on a slab in our DFT code, with a search for lower electronic states, 2 runs (121 to 130 atoms): 41 to 65 s each on 16 vCPUs (AMD EPYC).", "RPBE single point on a slab in our DFT code, with a search for lower electronic states, 2 runs (121 to 130 atoms): 62 to 114 s each on 16 vCPUs (Intel Xeon).", "rev-vdW-DF2 force constants of an adsorbate by finite differences in our DFT code, 2 runs (130 atoms): 983 to 1,266 s each on 16 vCPUs (AMD EPYC, Intel Xeon)."]}